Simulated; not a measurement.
{"formula": "Zn2InCr3S8", "space_group": "R-3m", "property": "infrared spectrum", "method": {"name": "r²SCAN, from the harmonic vibrations at Γ and the Born charges, with those charges from Berry phases, and with the electronic permittivity in HSE06", "program": "dft", "known_error": "In our tests of r²SCAN on 200 measured infrared and Raman lines of 41 crystals, half of the frequencies were within 1.6% and nine in ten within 7%, soft ones worst, but no intensity was compared with a measurement; none of those tests was on a magnet."}, "notes": ["By symmetry, the optical modes are 4A1g + 5Eg, seen in Raman spectra alone; 6A2u + 8Eu, seen in infrared spectra alone; and 2A1u + A2g, seen in neither.", "Only a few kinds of bond are examined in naming a mode's motion, so it may also stretch others.", "The lines are at their harmonic, transverse frequencies. Stability away from Γ wasn't calculated. Intensities are areas, averaged over directions and for a mole of the formula as it's written. A relative one has the largest as 100, and is null where symmetry forbids the line. Brackets give the direction of the field that is absorbed. Only the main shares of the kinetic energy are given.", "The remaining notes are on the crystal's structure and ground state.", "r²SCAN can choose the wrong magnetic order, or give one to a crystal that really has none."], "caution": "Some of these results are doubtful; see the notes after them.", "structure": {"cell": {"a": 7.165, "c": 17.744}, "sites": [["Zn", "6c", 0, 0, 0.3758], ["In", "3a", 0, 0, 0], ["Cr", "9d", 0.5, 0, 0.5], ["S", "6c", 0, 0, 0.2409], ["S", "18h", 0.1593, 0.8407, 0.0922]], "relaxed_in": "r²SCAN", "starting_structure": "a calculated one, made by putting other elements into a structure from the Materials Project or the Crystallography Open Database and relaxing it with the learned potential PET-OMat"}, "values": {"infrared_active_lines": 14, "strongest_line_cm-1": 317, "its_intensity_km_per_mol": 1803, "total_intensity_km_per_mol": 4234, "highest_polar_longitudinal_frequency_cm-1": 387, "lines": [{"frequency_cm-1": 88, "symmetry": "Eu (⊥ c)", "relative_intensity": 3, "raman_active": false, "kinetic_energy": "In 61%, S 21%, Cr 19%"}, {"frequency_cm-1": 92, "symmetry": "A2u (∥ c)", "relative_intensity": 0, "raman_active": false, "kinetic_energy": "Zn 45%, In 39%"}, {"frequency_cm-1": 120, "symmetry": "A1g", "relative_intensity": null, "raman_active": true, "kinetic_energy": "Zn 89%"}, {"frequency_cm-1": 124, "symmetry": "Eu (⊥ c)", "relative_intensity": 4, "raman_active": false, "kinetic_energy": "Zn 51%, Cr 25%, S 24%"}, {"frequency_cm-1": 132, "symmetry": "Eg", "relative_intensity": null, "raman_active": true, "kinetic_energy": "Zn 87%"}, {"frequency_cm-1": 137, "symmetry": "A1u", "relative_intensity": null, "raman_active": false, "kinetic_energy": "Cr 57%, S 43%"}, {"frequency_cm-1": 178, "symmetry": "Eu (⊥ c)", "relative_intensity": 0, "raman_active": false, "kinetic_energy": "Cr 62%, S 26%"}, {"frequency_cm-1": 208, "symmetry": "A2u (∥ c)", "relative_intensity": 29, "raman_active": false, "kinetic_energy": "Zn 33%, In 25%, Cr 22%", "motion": "stretches Zn–S"}, {"frequency_cm-1": 227, "symmetry": "Eg", "relative_intensity": null, "raman_active": true, "kinetic_energy": "S 100%"}, {"frequency_cm-1": 238, "symmetry": "A2g", "relative_intensity": null, "raman_active": false, "kinetic_energy": "S 100%", "motion": "stretches Cr–S"}, {"frequency_cm-1": 241, "symmetry": "Eg", "relative_intensity": null, "raman_active": true, "kinetic_energy": "S 100%", "motion": "stretches Cr–S"}, {"frequency_cm-1": 242, "symmetry": "Eu (⊥ c)", "relative_intensity": 5, "raman_active": false, "kinetic_energy": "Cr 45%, S 28%, Zn 22%"}, {"frequency_cm-1": 265, "symmetry": "A2u (∥ c)", "relative_intensity": 6, "raman_active": false, "kinetic_energy": "S 50%, Cr 36%"}, {"frequency_cm-1": 277, "symmetry": "A1g", "relative_intensity": null, "raman_active": true, "kinetic_energy": "S 92%", "motion": "stretches Zn–S and Cr–S"}, {"frequency_cm-1": 280, "symmetry": "Eu (⊥ c)", "relative_intensity": 2, "raman_active": false, "kinetic_energy": "S 68%, Cr 31%", "motion": "stretches Cr–S"}, {"frequency_cm-1": 280, "symmetry": "Eg", "relative_intensity": null, "raman_active": true, "kinetic_energy": "S 93%"}, {"frequency_cm-1": 295, "symmetry": "A1u", "relative_intensity": null, "raman_active": false, "kinetic_energy": "S 57%, Cr 43%", "motion": "stretches Cr–S"}, {"frequency_cm-1": 300, "symmetry": "Eu (⊥ c)", "relative_intensity": 14, "raman_active": false, "kinetic_energy": "S 80%"}, {"frequency_cm-1": 316, "symmetry": "A2u (∥ c)", "relative_intensity": 16, "raman_active": false, "kinetic_energy": "Cr 64%, S 34%", "motion": "stretches Cr–S"}, {"frequency_cm-1": 317, "symmetry": "Eu (⊥ c)", "relative_intensity": 100, "raman_active": false, "kinetic_energy": "S 51%, Cr 49%", "motion": "stretches Cr–S"}, {"frequency_cm-1": 326, "symmetry": "A1g", "relative_intensity": null, "raman_active": true, "kinetic_energy": "S 98%"}, {"frequency_cm-1": 332, "symmetry": "Eg", "relative_intensity": null, "raman_active": true, "kinetic_energy": "S 94%", "motion": "stretches Zn–S and Cr–S"}, {"frequency_cm-1": 337, "symmetry": "A2u (∥ c)", "relative_intensity": 18, "raman_active": false, "kinetic_energy": "S 59%, Cr 41%", "motion": "stretches Cr–S"}, {"frequency_cm-1": 356, "symmetry": "Eu (⊥ c)", "relative_intensity": 33, "raman_active": false, "kinetic_energy": "S 64%, Cr 32%", "motion": "stretches Cr–S"}, {"frequency_cm-1": 378, "symmetry": "A2u (∥ c)", "relative_intensity": 6, "raman_active": false, "kinetic_energy": "S 84%", "motion": "stretches Cr–S and Zn–S"}, {"frequency_cm-1": 380, "symmetry": "A1g", "relative_intensity": null, "raman_active": true, "kinetic_energy": "S 99%", "motion": "stretches Zn–S"}]}, "ground_state": {"method": "r²SCAN", "program": "dft", "energy_above_hull_meV_per_atom": 22, "magnetic_order": "antiferromagnetic"}, "notes_on_the_results": {"notes": ["Those differ slightly, which adds to the error of any difference between the runs, and can by itself fail a check.", "The field's k-mesh was a little too coarse. So HSE06's response is corrected by half of the change that PBEsol+U shows from that mesh to a converged one, since HSE06's electronic permittivity changed by about that share in our tests. Uncorrected, the mean electronic permittivity is 7.04. In our tests HSE06's electronic permittivity was 5% below the measured one in MnO, and 7 to 25% below PBEsol+U's in four oxides.", "The Born charges, as means over directions and each element's atoms, are 2.34 for Zn, 3.32 for In, 2.21 for Cr and −1.83 for S. A line's dipole needn't follow from the mean Born charges, since their principal values run from 2.60 to 4.77 for In, from 1.34 to 3.16 for Cr and from −2.27 to −1.42 for S.", "The remaining notes are on the crystal's structure and ground state.", "Without a U, the gap in r²SCAN of a compound with moments on an open d shell can be several times too narrow."]}, "run_times": {"this_property": ["r²SCAN finite-difference Γ-point phonons with their ground state (28 atoms, 32 k-points, spin-polarised): 3.9 min on 16 vCPUs (AMD EPYC).", "r²SCAN single point with Berry-phase polarisation, 12 runs (28 atoms, 4×4×4 k-mesh, spin-polarised): 13 to 68 s each on 16 vCPUs (AMD EPYC), summing to 7.2 min.", "HSE06 single point (28 atoms, 16 k-points, spin-polarised): 39 s on 16 vCPUs (AMD EPYC).", "HSE06 DFPT permittivity and Born charges with their ground state (28 atoms, 16 k-points, spin-polarised): 23 min on 32 vCPUs (AMD EPYC).", "PBEsol+U single point (28 atoms, 25 k-points, spin-polarised): 16 s on 4 vCPUs (AMD EPYC).", "PBEsol+U single point (28 atoms, 108 k-points, spin-polarised): 13 s on 16 vCPUs (AMD EPYC).", "PBEsol+U single point with band energies, 2 runs (28 atoms, 108 k-points, spin-polarised): 20 s (bands at 27 k-points) and 20 s (bands at 35 k-points) on 16 vCPUs (AMD EPYC).", "PBEsol+U DFPT permittivity and Born charges with their ground state (28 atoms, 16 k-points, spin-polarised): 1.8 min on 16 vCPUs (AMD EPYC).", "PBEsol+U DFPT permittivity and Born charges with their ground state (28 atoms, 49 k-points, further k-points of its own for the field's response, spin-polarised): 71 s on 16 vCPUs (AMD EPYC).", "Together these used 17 vCPU-hours."]}}